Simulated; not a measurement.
{"formula": "HfTaTe4", "space_group": "C2/m", "property": "plasma frequency and Fermi velocity", "method": {"name": "r²SCAN+rVV10", "program": "The DFT code and BoltzTraP2 26.3.1", "known_error": "In our tests on 28 metals, its plasma frequencies missed the measured ones by 13% in the median and were mostly too high, most of all in the magnets Fe and FeSn, at 1.7 and 2.6 times the measured."}, "notes": ["BoltzTraP2 interpolated the bands from 352 irreducible k-points. The sums over the Fermi surface are at 300 K, without spin–orbit coupling. The plasma frequency is Drude's, unscreened. All electrons are taken to have one mean free path λ, which isn't calculated. Correlations that make electrons heavier are left out."], "values": {"plasma_frequency_eV": 3.6, "rms_fermi_velocity_1e5_m_per_s": 5.64, "resistivity_times_mean_free_path_1e-16_ohm_m2": 22.3, "lowest_plasma_frequency_eV": 1.4, "highest_plasma_frequency_eV": 4.3, "resistivity_times_mean_free_path_along_best_axis_1e-16_ohm_m2": 15.5, "resistivity_times_mean_free_path_along_worst_axis_1e-16_ohm_m2": 126}, "structure": {"cell": {"a": 15.178, "b": 3.828, "c": 6.634, "beta": 116.15}, "sites": [["Hf", "2a", 0, 0, 0], ["Ta", "2d", 0, 0.5, 0.5], ["Te", "4i", 0.1294, 0, 0.469], ["Te", "4i", 0.369, 0, 0.0406]], "relaxed_in": "r²SCAN+rVV10", "starting_structure": "a calculated one from the Alexandria database"}, "ground_state": {"method": "r²SCAN+rVV10", "program": "dft", "energy_above_hull_meV_per_atom": 45, "magnetic_order": "none"}, "notes_on_the_results": {"notes": ["The plasma frequency is 4.30 eV along b, 4.28 along c and 1.40 normal to the bc plane, with a root mean square of 3.60. On their own k-mesh, these sums have 0.45 states per eV and atom at the Fermi level.", "The resistivity times λ is 15.5 × 10⁻¹⁶ Ω m² along b, 16.1 along c and 126 normal to the bc plane, with a harmonic mean of 22.3."]}, "run_times": {"this_property": ["r²SCAN+rVV10 single point with band energies, 3 runs (6 atoms, 240 k-points): from 6 s (bands at 121 k-points) to 13 s (bands at 352 k-points) on 16 vCPUs (AMD EPYC), summing to 30 s.", "BoltzTraP2, band interpolation and Boltzmann transport, 2 runs (6 atoms, 5 bands): 4 s (121 irreducible k-points) and 4 s (352 irreducible k-points) on 4 vCPUs (AMD EPYC).", "Together these used 8.5 vCPU-minutes."]}}